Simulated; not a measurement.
{"formula": "CuTiPS5", "space_group": "P-1", "property": "electric field gradients and quadrupole couplings", "method": {"name": "r²SCAN+rVV10", "program": "dft", "known_error": "In our tests on 74 crystals, 83 quadrupole couplings of various elements lay typically 10% from the measured ones, and within 25% four times in five, though small ones can be far off."}, "notes": ["The gradients are for atoms at rest. Vzz is the tensor's principal value of largest size. A coupling is the size of eQVzz/h, for the isotope's tabulated quadrupole moment Q (Stone, IAEA, INDC(NDS)-0833, 2021). A site's number counts its element's sites in the structure's order.", "The remaining notes are on the crystal's structure and ground state.", "r²SCAN+rVV10 puts Cu's and Ag's filled d levels too high, so such a compound's gap is typically 0.6 to 1.1 eV too narrow, and can close."], "structure": {"cell": {"a": 6.962, "b": 6.861, "c": 14.636, "alpha": 78.11, "beta": 89.94, "gamma": 76.73}, "sites": [["Cu", "2i", 0.0364, 0.3402, 0.3684], ["Cu", "2i", 0.4458, 0.7389, 0.8579], ["Ti", "2i", 0.2268, 0.4994, 0.4999], ["Ti", "2i", 0.2714, 0.5018, 0], ["P", "2i", 0.0648, 0.2145, 0.1527], ["P", "2i", 0.4638, 0.656, 0.6451], ["S", "2i", 0.0073, 0.4676, 0.884], ["S", "2i", 0.0594, 0.2358, 0.5265], ["S", "2i", 0.0939, 0.0833, 0.2867], ["S", "2i", 0.1505, 0.8641, 0.9231], ["S", "2i", 0.2581, 0.5463, 0.33], ["S", "2i", 0.2782, 0.4518, 0.6703], ["S", "2i", 0.3152, 0.1398, 0.0753], ["S", "2i", 0.4121, 0.8914, 0.706], ["S", "2i", 0.4399, 0.7582, 0.5017], ["S", "2i", 0.4767, 0.6053, 0.0976]], "relaxed_in": "r²SCAN+rVV10", "starting_structure": "a calculated one from the Open Quantum Materials Database"}, "values": {"sites": {"Cu1": {"Vzz_1e21_V_per_m2": 2.37, "asymmetry": 0.28, "Vzz_axis": "at 37° to its shortest bond (to S)", "isotope": "63Cu", "quadrupole_coupling_size_MHz": 12.6, "highest_NQR_line_MHz": 6.4}, "Cu2": {"Vzz_1e21_V_per_m2": 2.48, "asymmetry": 0.5, "Vzz_axis": "at 86° to its shortest bond (to S)", "isotope": "63Cu", "quadrupole_coupling_size_MHz": 13.2, "highest_NQR_line_MHz": 6.86}, "Ti1": {"Vzz_1e21_V_per_m2": -2.09, "asymmetry": 0.53, "isotope": "49Ti", "quadrupole_coupling_size_MHz": 12.5, "highest_NQR_line_MHz": 2.6}, "Ti2": {"Vzz_1e21_V_per_m2": -2.41, "asymmetry": 0.28, "isotope": "49Ti", "quadrupole_coupling_size_MHz": 14.4, "highest_NQR_line_MHz": 3.05}, "P1": {"Vzz_1e21_V_per_m2": -2.93, "asymmetry": 0.25}, "P2": {"Vzz_1e21_V_per_m2": -2.84, "asymmetry": 0.27}, "S1": {"Vzz_1e21_V_per_m2": 14.6, "asymmetry": 0.15, "isotope": "33S", "quadrupole_coupling_size_MHz": 24.5, "highest_NQR_line_MHz": 12.3}, "S2": {"Vzz_1e21_V_per_m2": 4.23, "asymmetry": 0.06, "isotope": "33S", "quadrupole_coupling_size_MHz": 7.1, "highest_NQR_line_MHz": 3.55}, "S3": {"Vzz_1e21_V_per_m2": 18.0, "asymmetry": 0.46, "isotope": "33S", "quadrupole_coupling_size_MHz": 30.3, "highest_NQR_line_MHz": 15.7}, "S4": {"Vzz_1e21_V_per_m2": 14.5, "asymmetry": 0.12, "isotope": "33S", "quadrupole_coupling_size_MHz": 24.3, "highest_NQR_line_MHz": 12.2}, "S5": {"Vzz_1e21_V_per_m2": 14.5, "asymmetry": 0.06, "isotope": "33S", "quadrupole_coupling_size_MHz": 24.3, "highest_NQR_line_MHz": 12.2}, "S6": {"Vzz_1e21_V_per_m2": 14.5, "asymmetry": 0.05, "isotope": "33S", "quadrupole_coupling_size_MHz": 24.4, "highest_NQR_line_MHz": 12.2}, "S7": {"Vzz_1e21_V_per_m2": 14.5, "asymmetry": 0.13, "isotope": "33S", "quadrupole_coupling_size_MHz": 24.3, "highest_NQR_line_MHz": 12.2}, "S8": {"Vzz_1e21_V_per_m2": 16.7, "asymmetry": 0.55, "isotope": "33S", "quadrupole_coupling_size_MHz": 28.1, "highest_NQR_line_MHz": 14.7}, "S9": {"Vzz_1e21_V_per_m2": 14.0, "asymmetry": 0.2, "isotope": "33S", "quadrupole_coupling_size_MHz": 23.4, "highest_NQR_line_MHz": 11.8}, "S10": {"Vzz_1e21_V_per_m2": 4.42, "asymmetry": 0.11, "isotope": "33S", "quadrupole_coupling_size_MHz": 7.41, "highest_NQR_line_MHz": 3.71}}}, "ground_state": {"method": "r²SCAN+rVV10", "program": "dft", "energy_above_hull_meV_per_atom": 0, "magnetic_order": "none"}, "notes_on_the_results": {"notes": ["By Löwdin's projections, Cu1's d orbitals hold 9.70 electrons, and dxy + dx²−y² − (dxz + dyz)/2 − dz² is +0.03, with z along the axis of Vzz; Cu2's d orbitals hold 9.69 electrons, and dxy + dx²−y² − (dxz + dyz)/2 − dz² is +0.03, with z along the axis of Vzz. These counts move charge from anions to cations, so they compare only between sites with like neighbours, and to about 0.03 electron. A positive imbalance makes Vzz more positive, but uneven p orbitals, which aren't counted, often outweigh it."]}, "run_times": {"this_property": ["r²SCAN+rVV10 single point with electric field gradients (32 atoms, 72 k-points): 45 s on 16 vCPUs (AMD EPYC).", "r²SCAN+rVV10 single point (32 atoms, 72 k-points): 75 s on 16 vCPUs (AMD EPYC).", "Together these used 32 vCPU-minutes."]}}